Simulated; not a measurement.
{"formula": "Sc3Ni8Ir", "space_group": "R3m", "property": "magnetic ground state among collinear orders", "method": {"name": "r²SCAN", "program": "dft", "known_error": "On metals of V to Ni other than oxides and halides in our tests, it told rightly whether a magnet has a net moment or is an antiferromagnet in 82 of 96, made strong magnets' net moments 14% too large on average, and gave moments to 13 of 22 that have no magnetic order. Its competing phases and elements may have used any of our builds. Put on one zero, their energies agreed within 0.13 meV per atom in nine of ten, but about one magnetic run in fifty ended in another state."}, "notes": ["The moments are spins alone, and a site's is that within a sphere whose radius is about 0.4 of its atom's shortest bond.", "A label such as Sc1 counts that element's sites, in the structure's order.", "The values with spin–orbit coupling rest on a further run, with no atom moved and the spins started along c. All the others leave it out.", "Moments that are too large can reverse the polarisation's sign, as they do in iron.", "In our tests r²SCAN made most magnetic metals' net moments too large, a few by over half. A weak moment can be several times too large, and even a large one may not be real."], "caution": "Some of these results are doubtful; see the notes after them.", "values": {"magnetic_order": "ferromagnetic", "kind_of_order_is_decided_in_this_method": true, "net_moment_μB_per_formula_unit": 2.63, "magnetisation_T": 0.2, "site_moments_μB": {"Sc1": -0.09, "Sc2": -0.11, "Sc3": -0.09, "Ni1": 0.52, "Ni2": 0.32, "Ni3": 0.34, "Ni4": 0.39, "Ir": 0.46}, "spin_polarisation_at_fermi_level_percent": -55, "with_spin_orbit": {"sizes_of_spin_moments_μB": {"Ni": {"from": 0.32, "to": 0.52}, "Ir": 0.42}, "net_spin_moment_μB_per_formula_unit": 2.57}, "without_it_on_the_same_k_points": {"sizes_of_spin_moments_μB": {"Ni": {"from": 0.33, "to": 0.53}, "Ir": 0.44}, "net_spin_moment_μB_per_formula_unit": 2.66}, "list_of_orders": [{"order": "parallel spins", "energy_meV_per_magnetic_atom": 0}, {"order": "no moments", "energy_meV_per_magnetic_atom": 11.5}]}, "structure": {"cell": {"a": 4.782, "c": 23.555}, "sites": [["Sc", "3a", 0, 0, 0], ["Sc", "3a", 0, 0, 0.1313], ["Sc", "3a", 0, 0, 0.518], ["Ni", "3a", 0, 0, 0.3194], ["Ni", "3a", 0, 0, 0.8195], ["Ni", "9b", 0.167, 0.833, 0.4024], ["Ni", "9b", 0.1686, 0.8314, 0.9031], ["Ir", "3a", 0, 0, 0.6371]], "relaxed_in": "r²SCAN", "starting_structure": "a calculated one from the Alexandria database"}, "ground_state": {"method": "r²SCAN", "program": "dft", "energy_above_hull_meV_per_atom": 46}, "notes_on_the_results": {"notes": ["By their coarse meshes of k-points, the list's energies can be several meV off.", "The polarisation is averaged over about 0.1 eV, and is negative since it favours the minority spin.", "This is the lowest state found from 13 collinear starts. The list's distances and energies, per Ni or Ir atom, are from rougher runs with fewer k-points, on the structure relaxed from parallel spins. With the two compared states relaxed and with the full k-points, the best other state lies 10.8 meV per Ni or Ir atom higher."]}}